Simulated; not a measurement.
{"formula": "FeB2", "space_group": "P6_3/mmc", "property": "electron–phonon coupling and superconductivity", "method": {"name": "An attempt at harmonic phonons and their coupling to the electrons by linear response in r²SCAN, without spin–orbit coupling, and then at the isotropic Eliashberg equations, with an assumed μ* of 0.13, the conventional value (arXiv:cond-mat/9604124), which we take at the phonons' root mean square energy", "program": "dft", "known_error": "In our tests on 39 superconductors it gave 0.3 to 5.5 times the measured transition temperature, and typically 1.3 times, on 20 its λ was typically 1.5 times the value inferred from experiment, and a few metals that hardly superconduct, or don't, got transitions of up to 12 K."}, "notes": ["The remaining notes are on the crystal's structure and ground state.", "r²SCAN puts the magnetic metals Cr, Fe and Co too low in energy beside many of their compounds, so one that has been made can seem unstable, most of all where that element is among its competing phases.", "r²SCAN can give a metal moments that are too large, or that the real one lacks, and can choose the wrong order."], "caution": "Some of these results are doubtful; see the notes after them.", "structure": {"cell": {"a": 2.8, "c": 6.704}, "sites": [["Fe", "2c", "1/3", "2/3", 0.25], ["B", "4f", "1/3", "2/3", 0.5559]], "relaxed_in": "r²SCAN", "starting_structure": "a calculated one from the Alexandria database"}, "values": {"electron_phonon_coupling_lambda": null, "superconducting_temperature_K": null}, "ground_state": {"method": "r²SCAN", "program": "dft", "energy_above_hull_meV_per_atom": 68, "magnetic_order": "antiferromagnetic"}, "notes_on_the_results": {"notes": ["No value is given. The ground state has moments, which a run in PBEsol didn't keep, and this calculation is of the crystal without them.", "The run's numbers follow all the same. They may be far off.", "The DFT code relaxed the crystal again in r²SCAN, where its volume is 1.0% smaller. Linear response gave its harmonic phonons and their coupling to the electrons, on a mesh that stands for a supercell 11 Å wide. The electrons' smearing of 0.4 eV, with which the phonons were calculated, can hide a weak charge-density wave. For the sums over the Fermi surface, the phonons and their coupling were interpolated onto a much denser mesh.", "Coupling: λ = 0.29, with 0.36 states per eV per atom at r²SCAN's Fermi level. The phonons that couple have a logarithmic mean of 31.9 meV and a root mean square of 39.7 meV, so λ⟨ω²⟩ = 455 meV². That product goes inversely as the mass of the atoms that move, so it weighs light atoms most, and compares the strength of scattering only between crystals of like masses. The highest phonon is 102.0 meV.", "Phonons under 29.5 meV give half of λ. By wavevector, the 37% of the zone that couples most strongly gives half. The three lowest of the 18 branches give 57%. By the atoms that move, Fe gives 0.23 and B gives 0.06.", "Transition: the isotropic Eliashberg equations give none down to 0.1 K with an assumed repulsion of μ* = 0.13, and 0.11 K with 0.10.", "The coupling makes the electrons 1 + λ = 1.29 times as heavy, and with that their heat capacity over the temperature is γ = 3.26 mJ/(mol K²) per formula unit. The bands alone give a plasma energy of E = 2.8 eV and a Fermi speed of v = 0.25 × 10⁶ m/s, in the mean over directions. With no isotropic transition, no gap, penetration depth or coherence length is given.", "With an eighth of the points on the mesh for the Fermi surface, λ comes out within 1%. The full mesh's density of states is within 3% of the converged one. The phonons' own mesh wasn't refined.", "The remaining notes are on the crystal's structure and ground state.", "Another structure of this formula, one from the Materials Project in space group Pnma, lies 28 meV per atom below the crystal."]}, "run_times": {"this_property": ["r²SCAN single point, 2 runs (6 atoms): 4 s (256 k-points) and 8 s (2,592 k-points) on 4 vCPUs (AMD EPYC).", "r²SCAN relaxation (6 atoms, 1,014 k-points, 7 steps): 10 s on 4 vCPUs (AMD EPYC).", "r²SCAN DFPT electron–phonon coupling with its ground state, Boltzmann resistivity and Eliashberg equations (6 atoms, 864 k-points, 32-point q-mesh, 16,384-point fine k- and q-mesh): 5.9 min on 16 vCPUs (AMD EPYC).", "Together these used 96 vCPU-minutes."]}}